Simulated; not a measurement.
{"formula": "Sn5O6", "space_group": "P2_1/c", "property": "Bader charges", "method": {"name": "r²SCAN+rVV10, with Bader's analysis of the density", "program": "our DFT code", "known_error": "In our tests on over 100 crystals, our DFT code's and VASP's mean charges of an element differed by 0.01 e in the median, and by about 0.3 e at most, in perchlorates, where our DFT code's match a calculation with all the electrons."}, "notes": ["Sites are numbered by element in the order of the structure's list, and are given only where an element's atoms differ by 0.05 e or more.", "A Bader charge is not an oxidation state: in a salt it's usually smaller, and in an alloy it also counts how the atoms share the space.", "Our own script averages the atoms' charges, and gives any maximum of the density on a bond between two like atoms of a non-metal or metalloid to those atoms.", "The values leave out spin–orbit coupling.", "The remaining notes are on the crystal's structure and ground state.", "The gap in r²SCAN+rVV10 is typically 20 to 30% too narrow, by our tests."], "structure": {"cell": {"a": 13.536, "b": 4.845, "c": 5.771, "beta": 91.93}, "sites": [["Sn", "2a", 0, 0, 0], ["Sn", "4e", 0.1954, 0.0015, 0.345], ["Sn", "4e", 0.4009, -0.0014, 0.8217], ["O", "4e", 0.0578, 0.1981, 0.2908], ["O", "4e", 0.1386, 0.6808, 0.5363], ["O", "4e", 0.4573, 0.1853, 0.1266]], "relaxed_in": "r²SCAN+rVV10", "starting_structure": "a calculated one from the Materials Project"}, "values": {"mean_charges_e": {"Sn": 1.59, "O": -1.32}, "charges_of_unlike_sites_e": {"Sn1": 2.6, "Sn2": 1.34, "Sn3": 1.33}, "mean_basin_volumes_Å3": {"Sn": 20.8, "O": 14.2}}, "ground_state": {"method": "r²SCAN+rVV10", "program": "our DFT code", "energy_above_hull_meV_per_atom": 38, "magnetic_order": "none"}, "run_times": {"this_property": ["Our DFT code, r²SCAN+rVV10 single point with Bader charges (22 atoms, 100 k-points): 15 s on 16 vCPUs (AMD EPYC)."]}}